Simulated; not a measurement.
{"formula": "RuPd4Zn5", "space_group": "Pmmm", "property": "magnetic ground state among collinear orders", "method": {"name": "r²SCAN", "program": "dft", "known_error": "On metals with no moment on V to Ni or in an f shell in our tests, it told rightly whether a magnet has a net moment or is an antiferromagnet in 4 of 7, gave moments to 7 of 18 that have no magnetic order, and made weak magnets' moments several times too large. Its competing phases and elements may have used any of our builds. Put on one zero, their energies agreed within 0.13 meV per atom in nine of ten, but about one magnetic run in fifty ended in another state."}, "notes": ["The moments are spins alone, and a site's is that within a sphere whose radius is about 0.4 of its atom's shortest bond.", "r²SCAN can give a metal moments that are too large, or that the real one lacks, and can choose the wrong order."], "caution": "Some of these results are doubtful; see the notes after them.", "structure": {"cell": {"a": 2.907, "b": 6.421, "c": 14.806}, "sites": [["Ru", "2m", 0, 0.2477, 0], ["Pd", "4u", 0, 0.2498, 0.4002], ["Pd", "4u", 0, 0.251, 0.2011], ["Zn", "1d", 0.5, 0, 0.5], ["Zn", "1h", 0.5, 0.5, 0.5], ["Zn", "2s", 0.5, 0, 0.0991], ["Zn", "2s", 0.5, 0, 0.299], ["Zn", "2t", 0.5, 0.5, 0.0975], ["Zn", "2t", 0.5, 0.5, 0.2995]], "relaxed_in": "r²SCAN", "starting_structure": "a calculated one from the Alexandria database"}, "values": {"magnetic_order": "antiferromagnetic", "kind_of_order_is_decided_in_this_method": true, "net_moment_μB_per_formula_unit": 0.0, "site_moments_μB": {"Ru": [0.85, -0.85]}, "list_of_orders_from_another_structure_or_filling": [{"order": "parallel spins (0.7 μB on Ru)", "energy_meV_per_magnetic_atom": 0}, {"order": "spins opposed in none of the Ru–Ru pairs at 3.04 Å, none at 4.30 Å and all at 14.94 Å", "energy_meV_per_magnetic_atom": 1.5}, {"order": "the ground state's order (spins opposed in 1/4 of the Ru–Ru pairs at 3.04 Å, half at 4.30 Å and none at 14.94 Å)", "energy_meV_per_magnetic_atom": 10.6}, {"order": "spins opposed in half of the Ru–Ru pairs at 3.04 Å, half at 4.30 Å and none at 14.94 Å (0.4 μB on Ru)", "energy_meV_per_magnetic_atom": 17.8}]}, "ground_state": {"method": "r²SCAN", "program": "dft", "energy_above_hull_meV_per_atom": 41}, "notes_on_the_results": {"notes": ["By their coarse meshes of k-points, the list's energies can be several meV off.", "The runs in the list of orders had another structure, spin state or filling of the orbitals than the ground state, so their energies don't measure the coupling of its spins.", "The crystal's relaxation began in space group P4/mmm with 10 atoms in the primitive cell, and didn't keep that symmetry.", "Spins are parallel out to 3.18 Å, and opposed in all of the Ru–Ru pairs at 3.24 Å and in none at 4.31 Å. The spins form (010) layers 3.2 Å apart, two up and two down. In the usual tetragonal axes of the undistorted crystal, they are (100) layers.", "This is the lowest state found from nine collinear starts. The list's distances and energies, per Ru, are from rougher runs with fewer k-points, on the structure to which parallel spins first relaxed. With the two compared states relaxed and with the full k-points, this state lies 6.2 meV per Ru below parallel spins. The list leaves out further states, from +18.5 up.", "This order ends lower than in the list, after a relaxation that strains the crystal by up to 5.5%.", "Parallel spins gain 36 meV per Ru by a distortion that changes the crystal's symmetry, to which an opposed order led, and the comparison allows for that.", "The ground state leaves out spin–orbit coupling, which is strong on Ru, and can change or remove the moments, and with them the order and any gap."]}}